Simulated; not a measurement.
{"material": "amorphous Ta₇₁Ba₂₉ oxide", "family": "optical oxide films and glasses", "design": {"base": "Ta", "second": "Ba", "second_percent": 29, "third": null, "third_percent": 0, "fourth": null, "fourth_percent": 0}, "nominal_atomic_percent": {"Ba": 9.46, "O": 67.37, "Ta": 23.16}, "method": "One cell of this glass, which learned potentials quenched from the melt and DFT then relaxed. One cell's values scatter about the glass's. Springs kept the hot anions from pairing. So fast a quench leaves more disorder than a real glass has, and the composition may really crystallise or unmix. VASP then calculated the cells in r²SCAN+rVV10 at one k-point, without spin. A cell counts as relaxed if no force is over 0.15 eV/Å. A learned potential proposes how the ions follow a strain or a field, and directions in which it slides are pinned. That can leave one cell's modulus a fifth too high. The moduli are Voigt's averages, an upper bound. Neighbours are counted within 1.32 times the cation's usual distance to its three nearest anions, and their means are over the cations. The mean bond length averages each kind of bond's median. The formation energy is from the elements' crystals and molecules, whose runs had their own cutoff and k-meshes, with no correction. The electrons' responses are plain r²SCAN's. The spectrum is of independent electrons on a finer mesh, with the empty bands raised by HSE06's shift. Tauc's line is fitted where α is 30,000 to 200,000 per cm, and no gap is given where it ends well below the cells' lowest transitions. The index is at 633 nm, from ε∞ in a finite field, with that spectrum's dispersion.", "check_against_measurements": {"summary": "Against measurements on dense films and bulk glasses of oxides and oxynitrides, this method's mean error, and its root-mean-square error in a change, were: density 1% low and 5% (45 cases); Young's modulus 18% low and 21% (29 cases); index 1% high and 3% (34 cases); dielectric constant κ 3% low and 37% (76 cases); Tauc gap 13% low and 23% (31 cases, and 1 with no value). Over amorphous materials of all sorts, they were 1% high and 2% for 50 bond lengths, and 1% high and 13% for 53 coordination numbers. No formation energy or thermal conductivity was compared.", "properties": {"density": {"bar": "met", "least_change_taken_as_resolved": "12%"}, "Young's modulus": {"bar": "missed, with an error in a change of 21% (23% among films), against a bar of 11% and 64% for predicting no change", "least_change_taken_as_resolved": "26%"}, "refractive index": {"bar": "missed, with an error in a change of 4.1% among films, against a bar of 3.5% and 19% for predicting no change", "least_change_taken_as_resolved": "7%"}, "dielectric constant κ": {"bar": "missed, with an error in a change of 37% (45% among films), against a bar of 15% and 90% for predicting no change", "least_change_taken_as_resolved": "57%"}, "Tauc gap": {"bar": "missed, with an error in a change of 23%, against a bar of 9% and 39% for predicting no change", "least_change_taken_as_resolved": "26%"}, "mean bond length": {"bar": "missed, with an error in a change of 2.7% among films, against a bar of 2% and 22% for predicting no change", "least_change_taken_as_resolved": "4%"}, "mean coordination number": {"bar": "missed, with an error in a change of 13% (15% among films), against a bar of 10% and 69% for predicting no change", "least_change_taken_as_resolved": "17%"}}}, "atoms_in_the_cell": {"Ba": 9, "O": 69, "Ta": 24}, "density_g_per_cm3": 7.294, "youngs_modulus_gpa": 73.524, "mean_coordination": 6.545, "mean_bond_length_angstrom": 2.266, "formation_energy_ev_per_atom": -3.184, "static_dielectric_constant": 16.302, "refractive_index": 2.016, "tauc_gap_ev": 4.921, "bulk_modulus_gpa": 74.386, "shear_modulus_gpa": 27.532, "electronic_dielectric_constant": 3.92, "hse06_gap_between_levels_at_gamma_ev": 4.838, "failures": [], "structure_from_the_learned_potential": {"cubic_cell_side_angstrom": 11.676, "positions_angstrom": {"Ba": [[5.81, 1.077, 0.196], [5.357, 8.125, 7.465], [9.964, 8.312, 6.054], [11.11, 5.357, 11.218], [0.877, 7.934, 2.27], [1.645, 1.384, 10.286], [8.3, 7.544, 1.694], [7.463, 0.033, 4.789], [2.237, 2.655, 5.463]], "O": [[7.711, 9.674, 6.864], [3.431, 9.301, 2.024], [7.334, 2.067, 3.212], [9.864, 0.251, 5.808], [6.374, 3.658, 9.941], [3.128, 11.624, 3.314], [0.727, 9.286, 9.189], [3.185, 8.96, 8.827], [1.913, 7.943, 6.723], [5.392, 5.118, 6.395], [1.905, 2.965, 8.142], [8.72, 10.415, 2.927], [2.821, 11.535, 8.096], [5.925, 11.117, 8.431], [9.646, 9.684, 8.94], [7.691, 4.158, 7.486], [7.17, 8.696, 9.446], [6.447, 6.13, 8.724], [3.492, 7.208, 11.251], [0.143, 9.95, 6.743], [1.869, 4.215, 10.48], [0.302, 0.977, 6.968], [4.583, 0.689, 5.916], [10.326, 9.235, 0.976], [4.19, 4.479, 0.389], [8.923, 4.928, 9.782], [0.729, 10.969, 1.718], [3.274, 0.731, 0.668], [6.156, 8.726, 1.97], [10.947, 11.009, 10.875], [0.256, 3.064, 0.918], [10.098, 5.463, 6.044], [7.217, 6.145, 11.259], [9.537, 7.676, 10.628], [2.013, 5.242, 6.672], [8.488, 0.457, 7.972], [11.324, 4.842, 8.528], [11.173, 10.183, 3.88], [2.876, 7.972, 4.129], [4.688, 6.453, 2.538], [4.105, 4.921, 8.991], [2.432, 9.933, 11.441], [1.947, 6.43, 9.436], [9.827, 0.626, 1.178], [3.389, 5.331, 4.436], [9.65, 6.987, 3.779], [4.32, 1.298, 9.839], [7.133, 5.419, 3.876], [0.461, 6.655, 4.591], [0.279, 3.965, 4.134], [8.974, 6.736, 7.992], [8.687, 2.502, 11.116], [9.181, 3.984, 3.667], [9.946, 3.015, 7.09], [0.502, 7.927, 11.246], [10.586, 1.424, 9.437], [3.733, 9.686, 6.404], [2.056, 5.51, 1.716], [8.07, 11.432, 10.573], [1.942, 11.041, 5.614], [2.666, 3.262, 2.727], [11.224, 5.487, 2.218], [8.608, 4.686, 1.258], [5.221, 10.025, 4.154], [6.533, 3.409, 0.963], [0.48, 1.171, 4.155], [5.307, 3.978, 3.254], [5.459, 7.467, 4.802], [5.182, 2.525, 7.651]], "Ta": [[7.909, 6.958, 9.648], [7.885, 10.405, 8.533], [0.018, 11.503, 5.231], [10.331, 10.704, 2.134], [10.829, 9.188, 10.444], [3.809, 4.731, 2.223], [10.22, 1.273, 7.511], [7.44, 3.799, 2.729], [7.694, 4.193, 11.298], [3.332, 5.405, 10.604], [2.24, 8.435, 10.354], [10.404, 5.318, 4.077], [0.878, 4.006, 2.317], [9.464, 4.848, 7.72], [5.402, 5.609, 4.606], [3.803, 10.971, 4.992], [2.128, 6.719, 5.3], [9.529, 0.797, 10.972], [1.937, 9.803, 7.368], [5.901, 4.216, 8.168], [1.52, 4.718, 8.393], [4.559, 0.692, 8.156], [2.565, 10.987, 1.558], [4.778, 8.407, 3.049]]}}, "structure_relaxed_by_dft": {"cubic_cell_side_angstrom": 11.501, "positions_angstrom": {"Ba": [[5.742, 0.707, 0.635], [5.315, 8.261, 7.096], [9.913, 8.336, 5.945], [10.907, 5.373, 10.965], [0.721, 7.855, 2.3], [1.544, 1.211, 10.214], [8.011, 7.654, 1.751], [7.23, 0.105, 4.953], [2.415, 2.61, 5.327]], "O": [[7.677, 9.541, 6.762], [2.976, 9.229, 3.145], [7.158, 1.82, 3.055], [9.713, 11.423, 5.811], [6.281, 3.762, 9.817], [4.032, 0.004, 2.867], [0.815, 9.342, 9.275], [3.188, 8.666, 8.746], [1.382, 7.768, 6.828], [5.133, 5.42, 6.498], [1.872, 2.668, 7.94], [8.535, 10.222, 3.032], [2.714, 11.401, 8.024], [5.805, 11.006, 8.126], [9.561, 9.777, 8.879], [7.435, 4.302, 7.38], [7.042, 8.771, 9.354], [6.13, 6.248, 8.688], [3.65, 6.932, 11.005], [0.381, 10.191, 6.554], [1.674, 3.889, 10.294], [0.178, 1.398, 6.214], [4.408, 0.602, 5.783], [10.124, 9.295, 0.956], [4.349, 4.26, 0.376], [8.761, 5.057, 9.546], [0.809, 10.795, 1.751], [3.124, 0.525, 0.524], [5.616, 8.872, 1.796], [10.846, 11.1, 10.78], [0.134, 2.629, 0.801], [10.092, 5.486, 5.918], [7.137, 6.149, 11.125], [9.372, 7.706, 10.458], [2.188, 5.018, 6.667], [8.221, 0.643, 7.659], [11.155, 4.635, 8.317], [11.071, 9.774, 3.875], [3.775, 7.222, 5.022], [3.772, 6.653, 2.391], [3.767, 4.684, 8.949], [2.683, 9.286, 0.247], [1.7, 6.271, 9.559], [9.287, 0.617, 1.098], [3.678, 4.697, 4.226], [9.753, 6.87, 3.573], [4.377, 1.262, 9.777], [6.752, 4.107, 4.651], [0.843, 6.31, 4.378], [0.315, 3.63, 3.903], [8.7, 6.762, 7.753], [8.995, 2.846, 10.852], [9.085, 3.956, 3.656], [9.513, 3.037, 6.807], [0.463, 7.881, 11.187], [10.488, 1.396, 9.046], [3.113, 9.621, 6.101], [2.037, 5.151, 1.07], [7.891, 0.083, 10.261], [1.882, 0.06, 4.532], [2.675, 3.146, 2.479], [11.185, 5.266, 2.069], [8.354, 4.782, 1.385], [5.247, 9.606, 4.528], [6.686, 3.044, 0.877], [10.72, 0.792, 3.405], [5.645, 4.684, 2.591], [6.16, 7.032, 3.971], [4.999, 2.619, 7.467]], "Ta": [[7.712, 6.979, 9.478], [7.797, 10.392, 8.396], [11.461, 11.405, 4.897], [10.088, 10.792, 2.279], [10.633, 9.203, 10.499], [3.75, 4.749, 2.177], [10.01, 1.332, 7.212], [7.371, 3.593, 2.767], [7.61, 4.19, 11.185], [3.163, 5.125, 10.714], [2.248, 8.066, 10.282], [10.43, 5.185, 4.008], [0.845, 3.702, 2.06], [9.254, 4.859, 7.571], [5.423, 5.392, 4.659], [3.692, 10.818, 4.641], [2.14, 6.58, 5.645], [9.418, 0.987, 10.751], [1.875, 9.709, 7.544], [5.674, 4.333, 8.125], [1.537, 4.375, 8.388], [4.479, 0.82, 8.049], [2.625, 10.665, 1.608], [4.698, 8.217, 3.191]]}}, "run_times": ["melt and quench on the learned potential PET-MAD-S 1.6 (with VASP's single points, to correct its pressure), 6 runs (102 to 104 atoms): 6,111 to 14,255 s each on 4 vCPUs (AMD EPYC, Intel Xeon).", "r²SCAN+rVV10 relaxation in VASP, 6 runs (102 to 104 atoms): 958 to 7,433 s each on 16 vCPUs (AMD EPYC, Intel Xeon).", "r²SCAN response to a field in VASP, 4 runs (102 to 104 atoms): 1,470 to 3,365 s each on 16 vCPUs (AMD EPYC, Intel Xeon).", "r²SCAN+rVV10 force constants in VASP, 4 runs (102 to 104 atoms): 768 to 2,217 s each on 16 vCPUs (AMD EPYC, Intel Xeon).", "r²SCAN+rVV10 elastic constants in VASP, with no result: 2,991 s on 16 vCPUs (AMD EPYC).", "HSE06 levels in VASP, 4 runs (102 to 104 atoms): 301 to 724 s each on 16 vCPUs (AMD EPYC, Intel Xeon).", "r²SCAN optical spectrum in VASP, 4 runs (102 to 104 atoms): 701 to 1,643 s each on 16 vCPUs (AMD EPYC, Intel Xeon).", "r²SCAN+rVV10 elastic constants in VASP, 5 runs (102 to 104 atoms): 1,270 to 2,957 s each on 16 vCPUs (AMD EPYC, Intel Xeon)."]}